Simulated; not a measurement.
{"property": "hyperfine couplings of a paramagnetic defect, as ESR and ENDOR would see them", "host": "hexagonal La₂O₃", "formula": "La2O3", "defect": "Si on a site of La next to Y on a site of La", "symbol": "Si_La–Y_La", "charge": 0, "spin_S": "1/2", "method": "Every coupling is calculated by DFT, and not measured, in the plane-wave PAW program VASP 6.6.1 (a patched build), with the tensors as in Szász, Hornos, Marsman and Gali (Phys. Rev. B 88, 075202). Each is under its method's name: the screened hybrid HSE06; DD-PBE0, an unscreened hybrid with a share of 1/ε∞ = 0.225 of exact exchange (with ε∞ from r²SCAN in our DFT code); the meta-GGA r²SCAN; or the GGA PBEsol. With less exact exchange a trapped carrier tends to spread further. The cell has 120 sites, on r²SCAN's lattice from our DFT code, with the Γ point alone, a cutoff of 400 eV and the PAW files La_GW, O, Si_GW and Y_sv. The starting structure and the spin came from an earlier search over sites, shapes and spins, in r²SCAN and HSE06 in our DFT code. HSE06 relaxed it at that spin, aiming at forces under 0.05 eV/Å. Each method was then made self-consistent at that one structure and spin, from HSE06's orbitals. The contact term includes VASP's perturbative term for the core's polarisation at O, which VASP finds with a GGA's potential in every method. It leaves out the frozen core's polarisation at La, Si and Y. No quadrupole coupling is given for La, as the field gradient there depends too much on the PAW file or on spin–orbit coupling. The calculation is scalar-relativistic, with no spin–orbit coupling, and so has no g shift and no orbital term. It has no vibrations either. Nuclear spins, moments and abundances are from EasySpin's table, after Stone (IAEA INDC(NDS)-0658 and 0650).", "lab_check": "For nuclei other than transition-metal guests' own, the method passed its check against 73 measured couplings of 45 centres: HSE06's median error in a coupling's size was 7%, with 65 within 30%. DD-PBE0's was 7%, r²SCAN's 10% and PBEsol's 19%. HSE06's median error in 16 measured quadrupole couplings' sizes was 8%, and 58 of 71 centres had the point group of their source's model. Signs weren't checked, and many of the measured values were read from abstracts or from others' tables. Another 8 measured centres have no finished calculation.", "known_error": "In tests in HSE06 on a few centres, the largest coupling of the atom with the most spin changed by up to 7% in a cell twice as large (5 centres, in SiC, AlN, Si₃N₄ and HfO₂), by up to 3% with a higher cutoff and finer grids (9 centres), and by under 1% when relaxed further (10). In the first two of those tests, weaker couplings changed by up to 11% and 6%. All of those were at the Γ point. For five more centres in smaller cells of InGaZnO₄, In₂O₃ and ZnO, three of them at a mean-value point, the higher cutoff and finer grids changed none by over 4%. In narrower gaps the spin reaches further, and the errors are larger: for Se⁺ in Si, in PBEsol, 512 sites on a mesh changed the nearest Si's coupling by about 20%, and a weaker one by over a factor of two. Each PAW file was tested on a few small radicals or free ions, against all-electron X2C in PySCF in the same functional, with the coupling's operator by our own code. Each isotope below has VASP's error in a for the worst test with s-like spin, and for the worst with pure p or d spin, whose a comes from polarisation alone, where there was such a test. Those errors are percentages of the all-electron HSE06 value, and a positive one lies on the side away from zero. With p or d spin, much of r²SCAN's and PBEsol's difference from HSE06 in a is this error in the core's treatment, so b and the atoms' spins compare the functionals more fairly. The field gradients weren't tested in that way. Quadrupole couplings of B, Zn, Ga, Ge and In may be somewhat off. Searching 61 defects again, with three times the random moves, found a lower state at 7 of their 183 stable charges (4%).", "definitions": "Couplings are for H = S·A·I, with the state's whole spin S, and include the sign of the isotope's magnetic moment. The isotropic part a is the contact term. The axial part b is half of the dipolar principal value of largest size, so an axial tensor has a + 2b along its axis and a − b across it. At g = 2, 28.0 MHz splits a line by 1 mT. Vzz is the electric field gradient's principal value of largest size, and η is |Vxx − Vyy|/|Vzz|. In the methods other than HSE06, b and Vzz are from the principal values whose axes lie nearest to HSE06's. An atom's spin is the net spin, in electrons, of all the space that is nearer to it than to any other atom, so a vacancy's is shared among its neighbours. The parts by angular momentum are those within its PAW sphere, which misses much of a diffuse orbital and can take in some of a neighbour's. Places are in Å from the defect's middle. They and the axes are in the Cartesian frame of the primitive cell below. A small v is a vacancy.", "notes": ["In the search this charge was never the lowest, at any Fermi level in the gap, so it would be seen only out of equilibrium, as after light or irradiation."], "structure_in_HSE06": {"in_words": "One Si lies between the sites, with 4 O at 1.64 to 1.68 Å, 1 Y at 3.19 Å and 2 La at 3.24 Å. One Y lies on a 7-fold site of La, with 7 O at 2.19 to 2.96 Å and 1 Si at 3.19 Å. Those two atoms are 3.19 Å apart.", "atoms_as_element_x_y_z_spin": ["Si 0.00 1.21 1.04 0.00", "Y 0.00 -1.21 -1.04 0.13", "O -1.39 2.04 1.33 0.00", "O 1.39 2.04 1.33 0.00", "O 0.00 -0.39 1.45 0.04", "O 0.00 1.07 -0.63 0.00", "O -1.95 -1.99 -0.42 0.08", "O 1.95 -1.99 -0.42 0.08", "O 0.00 -3.01 -2.45 0.01", "O -2.04 0.16 -2.68 0.00", "O 2.05 0.16 -2.68 0.00", "La -1.99 2.38 -1.23 0.00", "La 2.00 2.38 -1.23 0.00", "La -1.95 -4.31 -0.99 0.04", "La 1.95 -4.31 -1.00 0.04", "O 2.30 -0.05 3.63 0.00", "O -2.30 -0.05 3.63 0.00", "La -1.91 -2.05 2.01 0.12", "La 1.91 -2.05 2.01 0.12", "O 0.00 3.92 3.59 0.00", "La -1.96 -2.11 -4.08 0.00", "La 1.96 -2.11 -4.08 0.00", "O 0.00 -0.98 -4.78 0.00"]}, "spin_on_all_atoms_by_element": {"HSE06": {"La": 0.42, "O": 0.45, "Si": 0.0, "Y": 0.13}, "DD-PBE0": {"La": 0.42, "O": 0.45, "Si": 0.0, "Y": 0.13}, "r²SCAN": {"La": 0.44, "O": 0.43, "Si": 0.0, "Y": 0.12}, "PBEsol": {"La": 0.46, "O": 0.42, "Si": 0.0, "Y": 0.12}}, "isotopes": {"⁸⁹Y": {"I": "1/2", "γ/2π_MHz/T": -2.095, "natural_abundance_percent": 100.0, "tests_on_radicals": {"with pure d spin": "none", "with s-like spin": {"all_electron_a_in_HSE06_MHz": -782, "VASP's_error_percent": {"HSE06": 3, "r²SCAN": 4, "PBEsol": 3}}, "VASP's_error_in_b_in_HSE06_percent": 8}}, "²⁹Si": {"I": "1/2", "γ/2π_MHz/T": -8.465, "natural_abundance_percent": 4.6832, "tests_on_radicals": {"with s-like spin": {"all_electron_a_in_HSE06_MHz": -416, "VASP's_error_percent": {"HSE06": 1, "r²SCAN": -5, "PBEsol": 2}}, "with pure p spin": {"all_electron_a_in_HSE06_MHz": -145, "VASP's_error_percent": {"HSE06": 3, "r²SCAN": -15, "PBEsol": 8}}, "VASP's_error_in_b_in_HSE06_percent": -1}}, "¹³⁹La": {"I": "7/2", "γ/2π_MHz/T": 6.061, "Q_barn": 0.2, "natural_abundance_percent": 99.91, "tests_on_radicals": {"with pure d spin": "none", "with s-like spin": {"all_electron_a_in_HSE06_MHz": 2920, "VASP's_error_percent": {"HSE06": -8, "r²SCAN": -11, "PBEsol": -17}}, "VASP's_error_in_b_in_HSE06_percent": -2}}, "¹⁷O": {"I": "5/2", "γ/2π_MHz/T": -5.774, "Q_barn": -0.0256, "natural_abundance_percent": 0.038, "tests_on_radicals": {"with s-like spin": {"all_electron_a_in_HSE06_MHz": -275, "VASP's_error_percent": {"HSE06": 3, "r²SCAN": 15, "PBEsol": 6}}, "with pure p spin": {"all_electron_a_in_HSE06_MHz": -58.8, "VASP's_error_percent": {"HSE06": 5, "r²SCAN": 69, "PBEsol": 19}}, "VASP's_error_in_b_in_HSE06_percent": 2}}}, "about_the_shells": "No symmetry was imposed on the runs. The approximate point group has those of the crystal's operations that keep the nearby atoms within 0.07 Å (0.2 Å in a flexible network, if its bonds match), and the main spins and their couplings within 15%, in HSE06 or on a mesh if one was run. Spins and tensors are averaged over it, since the supercell and its k-point often have less symmetry than the defect. Where they split like nuclei by more than that, the group found is too low. A shell is the nuclei of one element that lie about as far from the defect's middle and whose principal values match within about 5% of the largest, by symmetry or by chance. Its values are their mean, and its place, neighbours and axis are those of one of them. Only the defect's own atoms, those with the most spin and the most strongly coupled are given, and none that lies nearly as close to the defect's image in the next cell. The values are for one frozen structure, whose spin can be gathered on fewer atoms than ESR finds. A real centre that hops or tunnels between like distortions shows their average, and one on another of the host's sites may differ.", "approximate_point_group": "Cs", "shells": [{"nucleus": "⁸⁹Y", "count": 1, "role": "the defect's own and the one with the most spin in HSE06", "place_Å": "0.00 -1.21 -1.04", "neighbours": "7 O at 2.19 to 2.96 Å and 1 Si at 3.19 Å", "spin_on_each_atom": {"HSE06": 0.128, "DD-PBE0": 0.127, "r²SCAN": 0.12, "PBEsol": 0.12}, "spin_in_its_sphere_in_HSE06": {"s": 0.005, "p": 0.01, "d": 0.083, "f": 0.003}, "isotropic_a_MHz": {"HSE06": -17.3, "DD-PBE0": -17.5, "r²SCAN": -12.8, "PBEsol": -18.1}, "axial_b_MHz": {"HSE06": -0.97, "DD-PBE0": -1.02, "r²SCAN": -0.87, "PBEsol": -1.05}, "principal_values_in_HSE06_MHz": [-19.2, -17.0, -15.6], "axis_of_b_in_HSE06": "0.00 0.81 -0.59"}, {"nucleus": "²⁹Si", "count": 1, "role": "the defect's own", "place_Å": "0.00 1.21 1.04", "from_the_nearest_atom_with_the_most_spin_Å": 3.19, "neighbours": "4 O at 1.64 to 1.68 Å, 1 Y at 3.19 Å and 2 La at 3.24 Å", "spin_on_each_atom": {"HSE06": 0.004, "DD-PBE0": 0.004, "r²SCAN": 0.004, "PBEsol": 0.004}, "spin_in_its_sphere_in_HSE06": {"s": 0.002, "p": 0.001, "d": 0.001}, "isotropic_a_MHz": {"HSE06": -16.9, "DD-PBE0": -16.9, "r²SCAN": -15.8, "PBEsol": -17.3}, "axial_b_MHz": {"HSE06": -0.37, "DD-PBE0": -0.37, "r²SCAN": -0.38, "PBEsol": -0.25}, "principal_values_in_HSE06_MHz": [-17.6, -16.6, -16.4], "axis_of_b_in_HSE06": "0.00 0.83 -0.56"}, {"nucleus": "¹³⁹La", "count": 2, "place_Å": "1.91 -2.05 2.01", "from_the_nearest_atom_with_the_most_spin_Å": 3.69, "neighbours": "7 O at 2.39 to 2.88 Å", "spin_on_each_atom": {"HSE06": 0.117, "DD-PBE0": 0.117, "r²SCAN": 0.118, "PBEsol": 0.111}, "spin_in_its_sphere_in_HSE06": {"s": 0.001, "p": 0.005, "d": 0.045, "f": 0.011}, "isotropic_a_MHz": {"HSE06": 27.4, "DD-PBE0": 26.7, "r²SCAN": 32.7, "PBEsol": 30.5}, "axial_b_MHz": {"HSE06": 9.63, "DD-PBE0": 9.9, "r²SCAN": 9.23, "PBEsol": 9.43}, "principal_values_in_HSE06_MHz": [46.6, 18.3, 17.2], "axis_of_b_in_HSE06": "0.83 0.33 0.44"}, {"nucleus": "¹³⁹La", "count": 2, "place_Å": "-3.97 -0.99 -1.08", "from_the_nearest_atom_with_the_most_spin_Å": 3.98, "neighbours": "7 O at 2.35 to 2.76 Å", "spin_on_each_atom": {"HSE06": 0.006, "DD-PBE0": 0.006, "r²SCAN": 0.008, "PBEsol": 0.009}, "spin_in_its_sphere_in_HSE06": {"d": 0.003, "f": 0.002}, "isotropic_a_MHz": {"HSE06": 25.3, "DD-PBE0": 25.6, "r²SCAN": 24.0, "PBEsol": 26.9}, "axial_b_MHz": {"HSE06": -0.45, "DD-PBE0": -0.45, "r²SCAN": -0.47, "PBEsol": -0.45}, "principal_values_in_HSE06_MHz": [26.0, 25.4, 24.4], "axis_of_b_in_HSE06": "-0.36 0.20 0.91"}, {"nucleus": "¹³⁹La", "count": 2, "place_Å": "-3.95 -5.57 2.03", "from_the_nearest_atom_with_the_most_spin_Å": 6.64, "neighbours": "7 O at 2.35 to 2.75 Å", "spin_on_each_atom": {"HSE06": 0.003, "DD-PBE0": 0.003, "r²SCAN": 0.004, "PBEsol": 0.005}, "spin_in_its_sphere_in_HSE06": {"d": 0.002, "f": 0.001}, "isotropic_a_MHz": {"HSE06": 13.5, "DD-PBE0": 13.7, "r²SCAN": 12.9, "PBEsol": 14.8}, "axial_b_MHz": {"HSE06": -0.22, "DD-PBE0": -0.23, "r²SCAN": -0.23, "PBEsol": -0.23}, "principal_values_in_HSE06_MHz": [14.0, 13.5, 13.1]}, {"nucleus": "¹⁷O", "count": 2, "place_Å": "1.95 -1.99 -0.42", "from_the_nearest_atom_with_the_most_spin_Å": 2.19, "neighbours": "1 Y at 2.19 Å and 3 La at 2.35 to 2.43 Å", "spin_on_each_atom": {"HSE06": 0.077, "DD-PBE0": 0.077, "r²SCAN": 0.073, "PBEsol": 0.066}, "spin_in_its_sphere_in_HSE06": {"s": 0.001, "p": 0.019}, "isotropic_a_MHz": {"HSE06": -4.43, "DD-PBE0": -4.25, "r²SCAN": -6.61, "PBEsol": -1.47}, "core's_part_of_a_in_HSE06_MHz": 3.48, "axial_b_MHz": {"HSE06": -4.73, "DD-PBE0": -4.75, "r²SCAN": -4.84, "PBEsol": -3.81}, "principal_values_in_HSE06_MHz": [-13.9, 0.4, 0.2], "axis_of_b_in_HSE06": "0.82 0.47 -0.32", "quadrupole_coupling_eQVzz/h_MHz": {"HSE06": 0.83, "DD-PBE0": 0.83, "r²SCAN": 0.76, "PBEsol": 0.68}, "η_in_HSE06": 0.55}, {"nucleus": "¹³⁹La", "count": 1, "place_Å": "0.00 5.79 -1.07", "from_the_nearest_atom_with_the_most_spin_Å": 7.0, "neighbours": "7 O at 2.37 to 2.75 Å", "spin_on_each_atom": {"HSE06": 0.003, "DD-PBE0": 0.003, "r²SCAN": 0.004, "PBEsol": 0.005}, "spin_in_its_sphere_in_HSE06": {"d": 0.002, "f": 0.001}, "isotropic_a_MHz": {"HSE06": 12.2, "DD-PBE0": 12.4, "r²SCAN": 11.4, "PBEsol": 13.4}, "axial_b_MHz": {"HSE06": -0.26, "DD-PBE0": -0.27, "r²SCAN": -0.32, "PBEsol": -0.33}, "principal_values_in_HSE06_MHz": [12.7, 12.3, 11.7], "axis_of_b_in_HSE06": "0.00 -0.36 0.93"}, {"nucleus": "¹³⁹La", "count": 1, "place_Å": "0.00 -5.46 1.96", "from_the_nearest_atom_with_the_most_spin_Å": 5.2, "neighbours": "7 O at 2.37 to 2.83 Å", "spin_on_each_atom": {"HSE06": 0.052, "DD-PBE0": 0.052, "r²SCAN": 0.054, "PBEsol": 0.057}, "spin_in_its_sphere_in_HSE06": {"p": 0.002, "d": 0.021, "f": 0.006}, "isotropic_a_MHz": {"HSE06": -8.0, "DD-PBE0": -7.95, "r²SCAN": -7.47, "PBEsol": -1.04}, "axial_b_MHz": {"HSE06": 3.27, "DD-PBE0": 3.41, "r²SCAN": 3.38, "PBEsol": 3.72}, "principal_values_in_HSE06_MHz": [-12.0, -10.5, -1.47], "axis_of_b_in_HSE06": "0.00 0.91 -0.41"}], "agreement_between_methods": {"about": "Each is against HSE06. The overlap is 1 − Σ|s − s′|/Σ(|s| + |s′|) over all atoms, and is 1 where their spins are the same. The counts and the mean are over the shells above that have a principal value of 5 MHz or more in HSE06, and the mean is of the changes' sizes, in the principal value whose axis lies nearest to that of HSE06's largest. DD-PBE0 has nearly HSE06's share of exact exchange in this host, so their agreement is little test.", "DD-PBE0": {"overlap_of_the_atoms'_spins": 1.0, "shells_with_the_same_sign_of_a": "8 of 8", "same_strongest_shell": true, "mean_change_in_the_largest_principal_value_percent": 1}, "r²SCAN": {"overlap_of_the_atoms'_spins": 0.97, "shells_with_the_same_sign_of_a": "8 of 8", "same_strongest_shell": true, "mean_change_in_the_largest_principal_value_percent": 9}, "PBEsol": {"overlap_of_the_atoms'_spins": 0.93, "shells_with_the_same_sign_of_a": "8 of 8", "same_strongest_shell": true, "mean_change_in_the_largest_principal_value_percent": 15}}, "host_crystal": {"space_group": "P-3m1", "primitive_cell_Å": ["3.9352 0.0000 0.0000", "-1.9676 3.4080 0.0000", "0.0000 0.0000 6.1270"], "supercell_matrix": [[2, 4, 0], [2, -2, 0], [-1, -2, -2]], "nearest_image_Å": 13.6}, "run_times": ["a rough start in PBEsol or PBEsol+U, an HSE06 relaxation, and the couplings in HSE06 and then in the three other methods, in VASP (120 atoms): 9,128 s on 16 vCPUs (Intel Xeon)."]}